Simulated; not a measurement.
{"material": "amorphous Hf₂Si₂O₅N₂", "defect": "Ni in place of Si", "method": "These results are calculated by density functional theory, in the hybrid HSE06 unless a key names another functional. The film is modelled by 6 periodic cells, with no surface, which were chosen from 12 for a low energy, a wide gap and few dangling bonds. First the learned potential PET-MAD-S 1.6 quenched them from the melt at about 70 K/ps, with springs to keep hot anions from pairing. r²SCAN then aged each by keeping whichever of over 100 local disturbances lowered it, and r²SCAN+rVV10 relaxed it to zero stress. Plain r²SCAN then relaxed its atoms once more. Each site is a random Si atom of a cell. The film only relaxes about the defect, and isn't melted or annealed with it, so an impurity that was there during growth may be bonded otherwise. Our plane-wave PAW DFT code relaxed each charge at fixed volume and spin, first in r²SCAN (500 eV) from distorted starts and from the neighbouring charges' structures, and then in HSE06 (450 eV) from the best of those, at Γ. Spin–orbit coupling and zero-point motion are left out. Charged cells have Kumagai and Oba's correction, and vertical levels that of Gake et al., both in our own code, with the film's dielectric constants from perturbation theory in r²SCAN, at Γ in one to three of its cells.", "known_error": "In our tests, mostly on vacancies, H and main-group guests in oxides and nitrides, a site's thermodynamic level in HSE06 moved by 0.05 eV in VASP at the same structures (root mean square), by 0.2 in a cell four times as large, and by 0.2 with 60% more starts, which moved a mean of six sites by 0.1. Most hardly moved, and a few by 1 eV or more. Those starts moved HSE06's vertical levels by 0.4 eV, and formation energies in both HSE06 and r²SCAN by 0.2, apart from two sites in Si₃N₄. Where we compared them, HSE06's gaps of such cells lay from about 1.5 eV under measured ones (SiO₂ and AlN) to about 1 over (Nb₂O₅), so whether a level near an edge is in a real film's gap isn't settled.", "check_against_measurements": "We found no measured level of an identified defect in an amorphous nitride. In HSE06, eleven vertical levels in amorphous oxides were 0.9 eV from measured absorption, photoemission and detrapping energies (root mean square), which misses our bar of 0.6, though an absorption also has the attraction that these leave out. The error in a change was 1.2 eV, against 2.1 for predicting none. HSE06's thermodynamic levels in two silicate glasses failed against redox potentials in melts: under 80% of pairs were in order, and changes were worse than predicting none. A melt compensates each charge and these cells don't, and the errors follow the defect's charge, by about 1 eV for each unit.", "definitions": "A level is the Fermi level at which two relaxed charges are equal in energy, whatever barrier lies between them. A vertical level keeps the atoms of its first charge, and has no attraction between electron and hole. Each method's edges are its own highest filled and lowest empty levels of the same cell with nothing added. They can be tail states, and they and the film's own traps can lie on the miscoordinated atoms that a fast quench leaves. U is the level at which a charge gains an electron less that at which it loses one. It is given only at sites where every carrier is on or beside the defect, and the spin on the Ni changes in both steps with no bond between anions made or broken, so its mean needn't be the difference of the mean levels. A carrier counts as spread if under about half of it lies in a sphere of 15 atoms' volume. So small a cell can't hold a shallow, hydrogen-like state. A state with no unpaired electron is spin-restricted. Each method has its own state of each charge, which is the lowest that it found, except that one with a spread carrier has to be 0.7 eV lower to count, and one with a carrier trapped elsewhere 0.5 eV. Charges that weren't tried can be lower, as the film itself can trap further carriers. A bond is any contact within 0.45 Å of the covalent radii's sum that no third atom bridges at over 80°. Formation energies have the Fermi level at the method's own valence edge, and exchange atoms with fcc Ni and Si. They leave out what the glass itself gained, where undoing the defect shows a gain. If the Ni held all the change, its formal valence would be the charge plus 4. An atom's spin or share is that in its Voronoi cell.", "charges_tried": ["+1", "0", "−1", "−2", "−3"], "site": "1 of 6", "place_angstrom": [3.15, 6.04, 3.4], "bonds_of_the_Si_that_was_there_in_r2scan": "O at 1.59, O at 1.62, O at 1.65, O at 1.66 Å", "the_host_cells_atoms_by_number_of_bonds_in_r2scan": {"Hf": {"5": 2, "6": 12, "7": 4, "8": 2}, "N": {"3": 13, "4": 7}, "O": {"2": 14, "3": 32, "4": 4}, "Si": {"4": 19, "5": 1}}, "structure_before_relaxing_made_from_the_r2scan_host": {"lattice_angstrom": [[10.863, -0.011, -0.057], [-0.015, 11.334, -0.1], [-0.055, -0.101, 10.907]], "positions_angstrom": {"Hf1": [5.56, 5.99, 1.09], "Hf2": [10.49, 3.2, 0.88], "Hf3": [9.52, 10.22, 4.13], "Hf4": [1.74, 9.05, 3.22], "Hf5": [0.62, 1.36, 3.34], "Hf6": [0.44, 8.53, 8.6], "Hf7": [5.23, 2.88, 7.37], "Hf8": [8.93, 10.75, 7.78], "Hf9": [5.59, 2.89, 0.11], "Hf10": [8.07, 7.49, 9.51], "Hf11": [2.62, 6.98, -0.05], "Hf12": [9.38, 11.02, 0.49], "Hf13": [0.85, 6.94, 5.87], "Hf14": [4.26, 0.03, 8.98], "Hf15": [10.67, 5.39, 9.51], "Hf16": [6.47, 11.1, 5.69], "Hf17": [3.27, 2.99, 2.27], "Hf18": [4.59, 8.29, 8.82], "Hf19": [2.56, 3.46, 9.36], "Hf20": [7.2, 9.18, 2.26], "N21": [7.0, 2.75, 9.11], "N22": [5.1, 4.14, 2.03], "N23": [2.23, 5.58, 9.17], "N24": [4.67, 9.85, 10.13], "N25": [9.68, 6.85, 2.06], "N26": [2.04, 5.26, 6.29], "N27": [10.22, 7.36, 10.27], "N28": [6.91, 11.38, 7.78], "N29": [9.02, 3.53, 5.25], "N30": [5.99, 0.71, 10.44], "N31": [1.25, 2.93, 7.61], "N32": [9.37, 4.76, 0.18], "N33": [6.93, 4.03, 6.92], "N34": [4.03, 9.88, 7.51], "N35": [10.29, 5.86, 4.64], "N36": [5.71, 10.43, 1.79], "N37": [9.92, 0.91, 4.51], "N38": [3.99, 7.01, 7.16], "N39": [10.77, 8.49, 4.27], "N40": [1.44, 8.73, 6.78], "O41": [5.97, 8.06, 5.44], "O42": [4.52, 6.98, 10.51], "O43": [7.49, 5.12, 2.25], "O44": [2.63, 1.54, 3.88], "O45": [8.59, 0.45, 9.8], "O46": [7.48, 9.78, 0.13], "O47": [3.98, 4.35, 7.9], "O48": [4.36, 6.35, 4.48], "O49": [6.58, 3.48, 4.19], "O50": [6.21, 7.43, 2.85], "O51": [7.31, 10.29, 3.91], "O52": [8.21, 5.63, 8.79], "O53": [10.8, 1.52, 9.41], "O54": [7.52, 6.92, 0.5], "O55": [7.28, 5.79, 4.95], "O56": [7.12, 2.6, 1.53], "O57": [4.32, 2.18, 9.01], "O58": [5.87, 4.69, 10.51], "O59": [2.36, 0.46, 9.53], "O60": [0.76, 3.68, 10.27], "O61": [2.21, 8.35, 9.6], "O62": [2.5, 11.21, 5.72], "O63": [3.27, 2.7, 5.91], "O64": [0.99, 5.91, 0.66], "O65": [4.84, 1.06, 6.47], "O66": [6.5, 8.06, 8.6], "O67": [8.31, 7.91, 4.08], "O68": [3.19, 10.23, 2.58], "O69": [10.83, 6.69, 7.71], "O70": [9.93, 1.3, 1.49], "O71": [3.46, 3.32, 0.24], "O72": [1.38, 2.49, 1.76], "O73": [0.21, 10.65, 8.16], "O74": [9.12, 9.87, 2.11], "O75": [4.37, 1.33, 1.89], "O76": [9.16, 8.94, 8.51], "O77": [7.44, 1.4, 5.53], "O78": [3.6, 6.52, 1.88], "O79": [3.47, 8.83, 5.09], "O80": [0.75, 3.29, 4.92], "O81": [4.76, 11.59, 4.2], "O82": [8.56, 10.22, 5.97], "O83": [10.22, 3.71, 2.81], "O84": [2.68, 4.52, 3.42], "O85": [9.56, 3.7, 8.35], "O86": [0.22, 10.55, 10.66], "O87": [1.2, 8.28, 1.44], "O88": [1.98, 7.05, 3.89], "O89": [0.59, 10.74, 3.11], "O90": [9.6, 1.49, 7.09], "Si91": [9.81, 7.2, 3.74], "Si92": [1.84, 3.57, 6.14], "Si93": [4.4, 7.53, 5.61], "Si94": [0.8, 0.15, 9.53], "Si95": [2.78, 9.71, 6.39], "Si96": [9.0, 1.84, 5.51], "Si97": [4.45, 11.24, 2.57], "Si98": [10.89, 7.21, 0.93], "Si99": [6.84, 7.2, 4.36], "Si100": [6.62, 3.7, 2.58], "Si101": [10.59, 2.44, 8.05], "Si102": [8.58, 5.79, 1.21], "Si103": [3.05, 5.69, 7.61], "Si104": [5.96, 10.59, 0.13], "Si105": [7.14, 1.05, 9.25], "Si106": [7.87, 4.06, 8.36], "Si107": [10.3, 4.21, 4.35], "Si108": [3.53, 1.07, 5.26], "Si109": [7.45, 4.24, 5.35], "Ni110": [3.15, 6.04, 3.4]}}, "gap_in_hse06_ev": 4.63, "gap_in_r2scan_ev": 3.72, "levels": [{"charges": "+1/0", "above_valence_edge_in_hse06_ev": 1.02, "below_conduction_edge_in_hse06_ev": 3.61, "above_valence_edge_in_r2scan_ev": 0.33, "notes_on_hse06": ["Here a carrier lies mainly on the film's atoms beyond the defect's first neighbours at charge +1, in a trap that the film has anyway or that the defect made."]}, {"charges": "0/−1", "above_valence_edge_in_hse06_ev": 0.54, "below_conduction_edge_in_hse06_ev": 4.1, "above_valence_edge_in_r2scan_ev": 0.17}, {"charges": "−1/−2", "above_valence_edge_in_hse06_ev": 1.45, "below_conduction_edge_in_hse06_ev": 3.18, "above_valence_edge_in_r2scan_ev": 1.31}, {"charges": "−2/−3", "above_valence_edge_in_hse06_ev": 3.95, "below_conduction_edge_in_hse06_ev": 0.68, "above_valence_edge_in_r2scan_ev": 2.95}, {"charges": "+1/−1", "above_valence_edge_in_hse06_ev": 0.78, "below_conduction_edge_in_hse06_ev": 3.85, "above_valence_edge_in_r2scan_ev": 0.25, "notes_on_hse06": ["Here a carrier lies mainly on the film's atoms beyond the defect's first neighbours at charge +1, in a trap that the film has anyway or that the defect made."]}], "vertical_levels": [{"from_charge": "0", "to_charge": "−1", "above_valence_edge_in_hse06_ev": 1.86, "below_conduction_edge_in_hse06_ev": 2.77}, {"from_charge": "−1", "to_charge": "−2", "above_valence_edge_in_hse06_ev": 2.81, "below_conduction_edge_in_hse06_ev": 1.82}, {"from_charge": "−2", "to_charge": "−1", "above_valence_edge_in_hse06_ev": 0.32, "below_conduction_edge_in_hse06_ev": 4.31}, {"from_charge": "−3", "to_charge": "−2", "above_valence_edge_in_hse06_ev": 2.61, "below_conduction_edge_in_hse06_ev": 2.03}], "u_by_charge_in_hse06_ev": {"−1": 0.92, "−2": 2.5}, "states_in_hse06": [{"charge": "+1", "unpaired_electrons": 1, "carriers": "some trapped elsewhere in the film", "lowest_of_the_charges_tried_at_fermi_levels": "below 0.78 eV", "formation_energy_in_r2scan_ev": 7.17, "correction_included_in_hse06_ev": 0.2, "bonds_of_the_added_Ni": "O at 1.90, N at 1.90, O at 1.90, O at 1.91, O at 2.00 Å", "atoms_with_most_spin": [{"atom": "Ni110", "spin": 1.08}, {"atom": "N40", "spin": 0.8, "from_the_added_atom_angstrom": 4.9, "bonds": "Si at 1.74, Hf at 2.23, Hf at 2.24 Å"}, {"atom": "N31", "spin": -0.49, "from_the_added_atom_angstrom": 5.2, "bonds": "Si at 1.71, Si at 1.97, Hf at 2.37 Å"}, {"atom": "N26", "spin": -0.42, "from_the_added_atom_angstrom": 3.4, "bonds": "Si at 1.71, Si at 1.73, Hf at 2.15 Å"}], "trapped_pairs": [{"what": "a pair of holes", "mainly_on": [{"atom": "N31", "share": 0.24, "from_the_added_atom_angstrom": 5.2, "bonds": "Si at 1.71, Si at 1.97, Hf at 2.37 Å"}, {"atom": "N26", "share": 0.21, "from_the_added_atom_angstrom": 3.4, "bonds": "Si at 1.71, Si at 1.73, Hf at 2.15 Å"}, {"atom": "Ni110", "share": 0.15}]}], "other_minima": [{"uncorrected_energy_over_this_in_hse06_ev": 0.25, "unpaired_electrons": 3}, {"uncorrected_energy_over_this_in_hse06_ev": 0.25, "unpaired_electrons": 1}, {"uncorrected_energy_over_this_in_hse06_ev": 0.29, "unpaired_electrons": 5}], "unpaired_electrons_tried_in_either_method": [1, 3, 5], "starts": {"HSE06": 12, "r²SCAN": 26}, "largest_force_ev_per_angstrom": 0.019, "relaxed_positions_of_atoms_that_moved_over_0.15_angstrom": {"Hf1": [5.44, 6.29, 1.12], "Hf4": [1.81, 8.83, 3.23], "Hf9": [5.55, 2.94, -0.11], "Hf14": [4.48, 0.03, 8.81], "N22": [4.68, 4.69, 2.41], "N24": [4.82, 9.87, 10.03], "N29": [8.89, 3.52, 5.16], "N31": [1.34, 3.08, 7.34], "N34": [4.24, 9.82, 7.38], "N37": [9.83, 0.9, 4.38], "N38": [3.77, 7.09, 7.12], "O41": [6.01, 8.35, 5.51], "O42": [4.42, 6.94, 10.39], "O43": [7.31, 5.15, 2.24], "O45": [8.72, 0.56, 9.77], "O48": [4.88, 6.52, 4.61], "O49": [6.34, 3.65, 4.31], "O50": [6.18, 7.57, 2.78], "O53": [11.03, 1.47, 9.01], "O56": [6.33, 2.75, 1.75], "O58": [5.85, 4.74, 10.77], "O59": [2.5, 0.32, 9.25], "O63": [3.46, 2.65, 5.93], "O66": [6.46, 7.87, 8.56], "O68": [3.2, 10.06, 2.58], "O70": [10.07, 1.32, 1.4], "O72": [1.38, 2.66, 1.94], "O73": [0.26, 10.51, 7.96], "O75": [4.06, 1.2, 1.93], "O78": [3.55, 6.89, 1.82], "O80": [0.64, 3.24, 4.8], "O83": [10.03, 3.87, 2.75], "O84": [2.83, 4.15, 4.07], "O86": [0.29, 10.57, 10.44], "O87": [1.11, 8.16, 1.46], "O88": [2.13, 6.93, 4.11], "O89": [0.69, 10.63, 3.27], "O90": [9.62, 1.5, 6.92], "Si91": [9.67, 7.16, 3.76], "Si92": [2.08, 3.65, 5.6], "Si93": [4.45, 7.69, 5.67], "Si94": [0.94, 0.08, 9.26], "Si96": [8.89, 1.82, 5.39], "Si98": [10.81, 7.07, 0.96], "Si99": [6.59, 7.22, 4.38], "Si100": [6.22, 3.99, 2.74], "Si101": [10.67, 2.48, 7.78], "Ni110": [3.47, 5.79, 3.38]}}, {"charge": "0", "unpaired_electrons": 2, "carriers": "on or beside the defect", "formation_energy_in_r2scan_ev": 7.5, "bonds_of_the_added_Ni": "O at 1.74, O at 1.85, O at 1.87, O at 1.91 Å", "atoms_with_most_spin": [{"atom": "Ni110", "spin": 2.1}, {"atom": "N22", "spin": -0.65, "from_the_added_atom_angstrom": 2.6, "bonds": "Si at 1.73, Hf at 2.21, Hf at 2.29, Hf at 2.74 Å"}, {"atom": "O84", "spin": 0.29, "from_the_added_atom_angstrom": 1.7, "bonds": "Ni at 1.74, Hf at 1.97 Å"}, {"atom": "O58", "spin": -0.22, "from_the_added_atom_angstrom": 4.5, "bonds": "Hf at 1.96, Hf at 1.97 Å"}], "other_minima": [{"uncorrected_energy_over_this_in_hse06_ev": -0.44, "unpaired_electrons": 2, "carriers": "some trapped elsewhere in the film"}, {"uncorrected_energy_over_this_in_hse06_ev": -0.34, "unpaired_electrons": 4, "carriers": "some trapped elsewhere in the film"}, {"uncorrected_energy_over_this_in_hse06_ev": 0.54, "unpaired_electrons": 0}], "unpaired_electrons_tried_in_either_method": [0, 2, 4], "starts": {"HSE06": 6, "r²SCAN": 27}, "largest_force_ev_per_angstrom": 0.039, "relaxed_positions_of_atoms_that_moved_over_0.15_angstrom": {"Hf1": [5.52, 6.21, 1.09], "Hf9": [5.57, 2.73, 0.08], "Hf14": [4.13, 0.0, 9.16], "N22": [5.0, 4.38, 2.2], "N24": [4.61, 9.79, 10.26], "N34": [3.92, 9.94, 7.65], "O41": [6.1, 8.26, 5.53], "O42": [4.53, 6.87, 10.35], "O48": [4.84, 6.5, 4.6], "O56": [6.91, 2.6, 1.63], "O58": [5.9, 4.57, 10.88], "O59": [2.28, 0.55, 9.7], "O78": [3.63, 6.72, 1.74], "O79": [3.64, 8.96, 5.21], "O88": [2.16, 7.2, 4.07], "Si93": [4.53, 7.67, 5.73], "Si99": [6.65, 7.14, 4.39], "Ni110": [3.41, 5.99, 3.45]}}, {"charge": "−1", "unpaired_electrons": 1, "carriers": "on or beside the defect", "lowest_of_the_charges_tried_at_fermi_levels": "above 0.78 eV and below 1.45 eV", "formation_energy_in_r2scan_ev": 7.66, "correction_included_in_hse06_ev": 0.06, "bonds_of_the_added_Ni": "O at 1.79, O at 1.93, O at 1.95, N at 1.96, O at 2.02 Å", "atoms_with_most_spin": [{"atom": "Ni110", "spin": 1.07}], "other_minima": [{"uncorrected_energy_over_this_in_hse06_ev": 0.1, "unpaired_electrons": 3}], "unpaired_electrons_tried_in_either_method": [1, 3], "starts": {"HSE06": 4, "r²SCAN": 21}, "largest_force_ev_per_angstrom": 0.026, "relaxed_positions_of_atoms_that_moved_over_0.15_angstrom": {"Hf1": [5.45, 6.2, 1.11], "Hf4": [1.85, 8.85, 3.18], "Hf5": [0.88, 1.26, 3.59], "Hf12": [9.23, 11.13, 0.51], "Hf13": [0.96, 6.94, 5.73], "Hf14": [4.07, 0.02, 9.22], "N22": [4.76, 4.57, 2.49], "N24": [4.59, 9.8, 10.28], "N28": [6.99, 11.35, 7.65], "N34": [3.84, 10.0, 7.68], "N39": [10.81, 8.39, 4.15], "O41": [6.08, 8.32, 5.53], "O42": [4.48, 6.87, 10.32], "O44": [2.84, 1.7, 3.95], "O48": [4.89, 6.55, 4.59], "O49": [6.48, 3.58, 4.31], "O56": [6.55, 2.7, 1.75], "O58": [5.84, 4.61, 10.8], "O59": [2.24, 0.61, 9.76], "O65": [4.97, 1.1, 6.38], "O70": [9.4, 1.57, 1.25], "O72": [1.27, 2.2, 1.86], "O73": [0.23, 10.61, 8.34], "O75": [4.21, 1.25, 1.8], "O78": [3.61, 6.85, 1.73], "O79": [3.61, 9.01, 5.21], "O82": [8.71, 10.21, 5.9], "O84": [2.26, 4.58, 3.02], "O86": [0.14, 10.76, 10.88], "O88": [2.29, 7.08, 4.14], "O89": [0.78, 10.66, 3.32], "Si93": [4.5, 7.71, 5.7], "Si94": [0.71, 0.2, 9.69], "Si99": [6.64, 7.17, 4.4], "Si100": [6.31, 3.92, 2.75], "Ni110": [3.53, 5.78, 3.44]}}, {"charge": "−2", "unpaired_electrons": 2, "carriers": "on or beside the defect", "lowest_of_the_charges_tried_at_fermi_levels": "above 1.45 eV and below 3.95 eV", "formation_energy_in_r2scan_ev": 8.97, "correction_included_in_hse06_ev": 0.39, "bonds_of_the_added_Ni": "O at 1.90, O at 1.99, O at 2.03, O at 2.03, N at 2.31 Å", "atoms_with_most_spin": [{"atom": "Ni110", "spin": 1.74}], "unpaired_electrons_tried_in_either_method": [0, 2], "starts": {"HSE06": 3, "r²SCAN": 17}, "largest_force_ev_per_angstrom": 0.018, "relaxed_positions_of_atoms_that_moved_over_0.15_angstrom": {"Hf5": [0.74, 1.39, 3.46], "Hf13": [0.98, 6.98, 5.68], "Hf14": [4.07, 0.02, 9.26], "N22": [4.91, 4.38, 2.31], "N24": [4.59, 9.79, 10.32], "N34": [3.85, 10.0, 7.73], "O41": [6.14, 8.31, 5.55], "O42": [4.51, 6.84, 10.29], "O48": [4.94, 6.53, 4.65], "O56": [6.85, 2.63, 1.67], "O58": [5.87, 4.59, 10.68], "O59": [2.23, 0.58, 9.77], "O70": [9.6, 1.45, 1.34], "O72": [1.33, 2.19, 1.7], "O78": [3.64, 6.74, 1.67], "O79": [3.73, 9.05, 5.27], "O84": [2.19, 4.48, 3.08], "O86": [0.12, 10.64, 10.79], "O88": [2.27, 7.27, 4.15], "O89": [0.68, 10.75, 3.24], "Si93": [4.56, 7.71, 5.74], "Si94": [0.7, 0.18, 9.65], "Si99": [6.63, 7.14, 4.4], "Si100": [6.46, 3.82, 2.67], "Ni110": [3.49, 5.81, 3.42]}}, {"charge": "−3", "unpaired_electrons": 1, "carriers": "on or beside the defect", "lowest_of_the_charges_tried_at_fermi_levels": "above 3.95 eV", "formation_energy_in_r2scan_ev": 11.92, "correction_included_in_hse06_ev": 0.96, "bonds_of_the_added_Ni": "O at 1.97, O at 1.97, O at 2.11, N at 2.25 Å", "atoms_with_most_spin": [{"atom": "Ni110", "spin": 0.99}], "other_minima": [{"uncorrected_energy_over_this_in_hse06_ev": 0.22, "unpaired_electrons": 1}, {"uncorrected_energy_over_this_in_hse06_ev": 0.53, "unpaired_electrons": 3, "carriers": "some trapped elsewhere in the film"}], "unpaired_electrons_tried_in_either_method": [1, 3], "starts": {"HSE06": 3, "r²SCAN": 18}, "largest_force_ev_per_angstrom": 0.027, "relaxed_positions_of_atoms_that_moved_over_0.15_angstrom": {"Hf1": [5.45, 6.14, 1.08], "Hf4": [1.74, 8.89, 3.18], "Hf9": [5.45, 2.95, 0.11], "Hf13": [0.96, 6.92, 5.67], "Hf16": [6.49, 10.96, 5.77], "Hf17": [3.21, 3.06, 2.47], "N22": [4.91, 4.35, 2.14], "N31": [1.34, 3.0, 7.43], "O41": [6.1, 8.4, 5.52], "O42": [4.49, 6.86, 10.28], "O44": [2.56, 1.44, 4.05], "O46": [7.48, 9.94, 0.24], "O48": [5.02, 6.53, 4.66], "O49": [6.47, 3.6, 4.21], "O53": [10.86, 1.49, 9.17], "O55": [7.42, 5.89, 4.95], "O56": [6.86, 2.66, 1.62], "O63": [3.44, 2.58, 6.03], "O65": [4.87, 0.9, 6.62], "O72": [1.34, 2.58, 1.94], "O75": [4.24, 1.37, 2.02], "O78": [3.63, 6.81, 1.63], "O83": [10.08, 3.88, 2.78], "O84": [2.84, 4.02, 4.19], "O88": [2.1, 7.1, 3.99], "Si92": [2.08, 3.69, 5.74], "Si93": [4.56, 7.66, 5.73], "Si99": [6.6, 7.19, 4.38], "Si100": [6.45, 3.84, 2.61], "Si101": [10.7, 2.46, 7.86], "Ni110": [3.37, 5.62, 3.18]}}]}